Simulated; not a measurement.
{"formula": "MnPdBr6", "space_group": "C2/m", "property": "band gap", "method": {"name": "HSE06, without phonons or spin–orbit coupling", "program": "dft", "known_error": "In our tests on 44 magnetic insulators of 3d metals, HSE06 missed the measured gap, mostly an edge of absorption, by 0.7 eV on average, and was usually too wide."}, "notes": ["Whether the gap is direct is judged in the zone of the magnetic cell, which is twice as large as the crystal's primitive cell and folds its bands.", "HSE06 can hold up moments and open a false gap in a compound that is really a metal, as many with one d electron or a mixed valence are.", "The remaining notes are on the crystal's structure and ground state.", "r²SCAN+U+rVV10 can choose the wrong magnetic order, or give one to a crystal that really has none."], "caution": "The crystal's structure or ground state is in some doubt; see the notes after the results.", "values": {"band_gap_eV": 1.02, "gap_type": "indirect", "least_direct_gap_eV": 1.06, "sizes_of_the_largest_moments_within_atomic_spheres_μB": {"Mn": 4.45}}, "structure": {"cell": {"a": 6.404, "b": 11.003, "c": 6.393, "beta": 108.81}, "sites": [["Mn", "2a", 0, 0, 0], ["Pd", "2d", 0, 0.5, 0.5], ["Br", "4i", 0.2561, 0, 0.7386], ["Br", "8j", 0.2341, 0.3406, 0.741]], "relaxed_in": "r²SCAN+U+rVV10 (U = 1.7 eV on Mn)", "starting_structure": "a calculated one from the Alexandria database"}, "ground_state": {"method": "r²SCAN+U+rVV10", "program": "dft", "energy_above_hull_meV_per_atom": 71, "band_gap_eV": 0.3, "magnetic_order": "antiferromagnetic"}, "notes_on_the_results": {"notes": ["The remaining notes are on the crystal's structure and ground state.", "The crystal's relaxation moved far from the starting structure.", "Started from a learned potential's guess instead, DFT relaxes the crystal into another form, with space group P-31m and 28.59 Å³ per atom, which is 39 meV per atom lower, and which the energy above the hull doesn't count."]}, "run_times": {"this_property": ["HSE06 single point with band energies (16 atoms, 24 k-points, bands at 7 k-points, spin-polarised): 66 s on 16 vCPUs (Intel Xeon)."]}}